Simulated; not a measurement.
{"formula": "TiW2", "space_group": "Fmmm", "property": "relaxed structure and formation energy", "method": {"name": "r²SCAN", "program": "dft", "known_error": "On alloys and other crystals with few anions or none in our tests, it missed measured formation enthalpies by 0.05 eV per atom and volumes by 1.5% on average. Its competing phases and elements may have used any of our builds. Put on one zero, their energies agreed within 0.13 meV per atom in nine of ten, but about one magnetic run in fifty ended in another state."}, "notes": ["A learned potential took the relaxation's first steps, and DFT finished it. No distortion of lower symmetry was looked for, except any that an order of spins or orbitals brings, so the crystal may be unstable against one.", "The values with spin–orbit coupling rest on a further run, with no atom moved and the spins started along c. All the others leave it out.", "The hull is built from a list of measured and predicted phases of these elements, in the same method. Most of those were relaxed by a learned potential and then loosely by DFT, which in a few left the potential's cell as it was.", "In our tests the cohesive energies of 22 transition metals missed by 0.4 eV per atom on average, and a compound carries its elements' errors in proportion.", "The states at the Fermi level are averaged over about 0.1 eV.", "The formation energy is relative to ω-Ti (lower in r²SCAN than its usual form) and bcc W."], "caution": "Some of these results are doubtful; see the notes after them.", "values": {"formation_energy_eV_per_atom": -0.007, "energy_above_hull_meV_per_atom": 64, "cohesive_energy_eV_per_atom": 6.88, "band_gap_eV": 0.0, "states_at_fermi_level_per_eV_per_atom": 0.84, "unenhanced_sommerfeld_coefficient_mJ_per_K2_per_mol_of_atoms": 1.98, "density_g_per_cm3": 14.38, "volume_Å3_per_atom": 15.99, "magnetic_order": "antiferromagnetic", "kind_of_order_is_decided_in_this_method": false, "net_moment_μB_per_formula_unit": 0.0, "formation_energy_with_spin_orbit_eV_per_atom": 0.002, "band_gap_with_spin_orbit_eV": 0.0, "states_at_fermi_level_with_spin_orbit_per_eV_per_atom": 0.85, "dimensions_of_bonding": 3, "is_polar": false, "nearest_neighbours_Å": {"W–W": 2.72, "Ti–Ti": 2.75}, "neighbours": {"Ti": "6 Ti (4 at 2.75 and 2 at 3.17 Å) and 8 W (4 at 2.76 and 4 at 3.19 Å)", "W": "10 W (6 at 2.72 to 2.75 and 4 at 3.15 to 3.17 Å) and 4 Ti (2 at 2.76 and 2 at 3.19 Å)"}, "lowest_mixture_of_other_formulas": [{"formula": "TiW4", "space_group": "R-3m", "share_of_atoms": 0.833, "formation_energy_eV_per_atom": -0.085, "structure_is_from": "our own calculations"}, {"formula": "Ti", "share_of_atoms": 0.167}], "energy_above_that_mixture_meV_per_atom": 64}, "structure": {"cell": {"a": 3.165, "b": 4.496, "c": 13.486}, "sites": [["Ti", "4a", 0, 0, 0], ["W", "8i", 0, 0, 0.332]], "relaxed_in": "r²SCAN", "before_relaxation": {"source": "a calculated one, made by putting other elements into a structure from the Materials Project or the Crystallography Open Database and relaxing it with the learned potential PET-OMat", "space_group": "Fmmm", "cell": {"a": 3.181, "b": 4.527, "c": 13.504}, "sites": [["Ti", "4a", 0, 0, 0], ["W", "8i", 0, 0, 0.3322]]}}, "notes_on_the_results": {"notes": ["Another structure of this formula, one built by analogy with a form of Ti₂W₃Mo, in space group P-3m1, lies 54 meV per atom below the crystal. That structure has a formation energy of −0.061 eV per atom and 15.9 Å³ per atom, and is listed with 3 atoms in its primitive cell. On its own mesh of k-points, that structure's gap is zero in r²SCAN.", "The magnetic order is undecided, since the lowest states are too close to rank with confidence. Only some starts reach its moments, and DFT often gives such a metal moments that the real one lacks, so this one's may not be real.", "In its magnetic order, a distortion strains the crystal by up to 0.4%, which is averaged out in the structure that is given."]}, "run_times": {"relaxation_and_ground_state": ["r²SCAN single point, 17 runs: from 3 s (3 atoms, 648 k-points, light settings) to 62 s (12 atoms, 162 k-points, spin-polarised, light settings) on 4 vCPUs, summing to 3.4 min.", "r²SCAN single point (6 atoms, 384 k-points, spin-polarised, light settings): 42 s on 16 vCPUs (Intel Xeon).", "r²SCAN single point (6 atoms, 2,304 k-points, spin-polarised): 5 s on one H100 GPU.", "r²SCAN relaxation, 3 runs: from 9 s (3 atoms, 768 k-points, 7 steps) to 73 s (6 atoms, 2,304 k-points, spin-polarised, 5 steps) on 16 vCPUs (AMD EPYC), summing to 94 s.", "r²SCAN relaxation (6 atoms, 392 k-points, spin-polarised, 6 steps): 4 s on one H100 GPU.", "r²SCAN single point with band energies, 2 runs (6 atoms, 2,304 k-points, bands at 578 k-points, spin-polarised): 47 to 50 s each on 16 vCPUs.", "r²SCAN single point with density of states (6 atoms, 216 k-points, 1,728-point k-mesh for the density of states, spin-polarised): 10 s on 16 vCPUs (AMD EPYC).", "r²SCAN+SOC single point with density of states (6 atoms, 216 k-points, 1,728-point k-mesh for the density of states): 21 s on one H100 GPU.", "Together these used 78 vCPU-minutes and 31 s of an H100."]}}